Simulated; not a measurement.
{"formula": "NiAl2O4", "space_group": "Imma", "property": "Bader charges", "method": {"name": "r²SCAN+U (U = 2.4 eV on Ni), with Bader's analysis of the density", "program": "our DFT code", "known_error": "In our tests on over 100 crystals, our DFT code's and VASP's mean charges of an element differed by 0.01 e in the median, and by about 0.3 e at most, in perchlorates, where our DFT code's match a calculation with all the electrons."}, "notes": ["Sites are numbered by element in the order of the structure's list, and are given only where an element's atoms differ by 0.05 e or more.", "A Bader charge is not an oxidation state: in a salt it's usually smaller, and in an alloy it also counts how the atoms share the space.", "Our own script averages the atoms' charges, and gives any maximum of the density on a bond between two like atoms of a non-metal or metalloid to those atoms.", "The remaining notes are on the crystal's structure and ground state.", "In our tests on oxides of divalent Mn or Ni, the gap in r²SCAN with a U was mostly too narrow, by up to 1.8 eV.", "r²SCAN+U can choose the wrong magnetic order, or give one to a crystal that really has none."], "caution": "The crystal's structure or ground state is in some doubt; see the notes after the results.", "values": {"mean_charges_e": {"Ni": 1.31, "Al": 2.58, "O": -1.61}, "charges_of_unlike_sites_e": {"O1": -1.57, "O2": -1.66}, "mean_basin_volumes_Å3": {"Ni": 8.0, "Al": 3.5, "O": 12.5}}, "structure": {"cell": {"a": 5.627, "b": 5.735, "c": 8.066}, "sites": [["Ni", "4c", 0.25, 0.25, 0.25], ["Al", "4a", 0, 0, 0], ["Al", "4e", 0, 0.25, 0.6328], ["O", "8h", 0, 0.0029, 0.7662], ["O", "8i", 0.2347, 0.25, 0.9961]], "relaxed_in": "r²SCAN+U (U = 2.4 eV on Ni)", "starting_structure": "a calculated one from the Alexandria database"}, "ground_state": {"method": "r²SCAN+U", "program": "our DFT code", "energy_above_hull_meV_per_atom": 20, "magnetic_order": "antiferromagnetic"}, "notes_on_the_results": {"notes": ["The remaining notes are on the crystal's structure and ground state.", "The crystal lies 20 meV per atom above another structure of this formula, one from OQMD in space group P4_122."]}, "run_times": {"this_property": ["Our DFT code, r²SCAN+U single point with Bader charges (28 atoms, 150 k-points, spin-polarised): 36 s on 16 vCPUs (AMD EPYC)."]}}